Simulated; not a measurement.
{"formula": "Cr3NiAs4", "space_group": "P2/m", "property": "plasma frequency and Fermi velocity", "method": {"name": "r²SCAN", "program": "The DFT code and BoltzTraP2 26.3.1", "known_error": "In our tests on 28 metals, its plasma frequencies missed the measured ones by 13% in the median and were mostly too high, most of all in the magnets Fe and FeSn, at 1.7 and 2.6 times the measured."}, "notes": ["BoltzTraP2 interpolated the bands from 1098 irreducible k-points. The sums over the Fermi surface are at 300 K, without spin–orbit coupling. The plasma frequency is Drude's, unscreened. All electrons are taken to have one mean free path λ, which isn't calculated. Correlations that make electrons heavier are left out.", "These are the figures of the magnetic order that is given, and can change much with that order.", "The remaining notes are on the crystal's structure and ground state.", "r²SCAN puts the magnetic metals Cr, Fe and Co too low in energy beside many of their compounds, so one that has been made can seem unstable, most of all where that element is among its competing phases.", "r²SCAN can give a metal moments that are too large, or that the real one lacks, and can choose the wrong order.", "r²SCAN's large moments on Cr made several metals' volumes over 5% too large in our tests."], "values": {"plasma_frequency_eV": 3.48, "rms_fermi_velocity_1e5_m_per_s": 5.39, "resistivity_times_mean_free_path_1e-16_ohm_m2": 24.0, "lowest_plasma_frequency_eV": 3.06, "highest_plasma_frequency_eV": 3.72, "resistivity_times_mean_free_path_along_best_axis_1e-16_ohm_m2": 21.6, "resistivity_times_mean_free_path_along_worst_axis_1e-16_ohm_m2": 29.7, "spin_polarisation_of_current_percent": 26}, "structure": {"cell": {"a": 5.379, "b": 3.711, "c": 6.485, "beta": 90.07}, "sites": [["Cr", "1a", 0, 0, 0], ["Cr", "1d", 0.5, 0, 0], ["Cr", "1f", 0, 0.5, 0.5], ["Ni", "1h", 0.5, 0.5, 0.5], ["As", "2m", 0.2678, 0, 0.3367], ["As", "2n", 0.2553, 0.5, 0.8296]], "relaxed_in": "r²SCAN", "starting_structure": "a calculated one, made by putting other elements into a structure from the Materials Project or the Crystallography Open Database and relaxing it with the learned potential PET-OMat"}, "ground_state": {"method": "r²SCAN", "program": "dft", "energy_above_hull_meV_per_atom": 35, "magnetic_order": "ferrimagnetic"}, "notes_on_the_results": {"notes": ["The plasma frequency is 3.72 eV at 12° from [101], 3.61 along b and 3.06 at 23° from [10−1], with a root mean square of 3.48.", "The resistivity times λ is 21.6 × 10⁻¹⁶ Ω m² along b, 22.1 at 19° from [101] and 29.7 at 21° from a, with a harmonic mean of 24.0.", "The mean plasma frequency is 2.76 eV for the majority spin and 2.12 eV for the minority spin, which add in squares. In these sums the two spins have 0.18 and 0.07 states per eV and atom, with root-mean-square velocities of 5.05 and 6.16 × 10⁵ m/s. With one relaxation time, the current's spin polarisation is 26%, in favour of the majority spin.", "The remaining notes are on the crystal's structure and ground state.", "The crystal's relaxation began in space group Pm with 8 atoms in the primitive cell, and ended within 0.03 Å of the higher symmetry of space group P2/m."]}, "run_times": {"this_property": ["r²SCAN single point with band energies, 6 runs (8 atoms, 672 k-points, spin-polarised): from 26 s (bands at 155 k-points) to 51 s (bands at 320 k-points) on 16 vCPUs, summing to 3.9 min.", "BoltzTraP2, band interpolation and Boltzmann transport, 3 runs (8 atoms, 10 bands): from 7 s (155 irreducible k-points) to 13 s (1,098 irreducible k-points) on 4 vCPUs (AMD EPYC), summing to 28 s.", "Together these used 64 vCPU-minutes."]}}